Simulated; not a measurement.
{"material": "amorphous Si₀.₇Hf₀.₃O₂ on GaN", "family": "amorphous insulators on GaN and silicon carbide", "design": {"channel": "GaN", "host": "Si", "guest": "Hf", "share": 0.3, "nitrogen": 0}, "what": "one periodic stack of amorphous Si₀.₇Hf₀.₃O₂ and GaN(0001), with two interfaces", "formula": "Ga120Hf12H18N120O89Si28", "method": "Quenched from the melt with the learned potential PET-MAD, and partly relaxed in r²SCAN with the channel's inner planes held. The barriers use this stack's line-up, HSE06 edges for the channel, and dielectric-dependent PBE0 edges for the vibrating glass. The channel is two mirrored halves, whose backs are capped with hydrogen and face each other across a gap.", "check_against_measurements": {"summary": "Barriers for holes were compared with 18 photoemission values from three groups, mostly of simple oxides on GaN. A change of insulator within one group's values was 0.63 eV off, against 1.03 eV for predicting no change, but among the metal oxides alone it was hardly better than predicting no change. Barriers for electrons failed the same check (1.6 eV off, no better than no change), and oxynitrides, the interface's own dipole and the other properties are unchecked.", "properties": {"barrier for holes": {"bar": "missed, with an error in a change of 0.63 eV, where 0.5 was allowed and predicting no change gives 1.03", "least_change_taken_as_resolved": "0.65 eV"}}, "failed": {"barrier for electrons": "an error in a change of 1.63 eV, against a bar of 0.50 and 1.60 for predicting no change"}}, "caveats": ["The hybrid's gaps of these glasses can miss those of real films by about 2 eV either way. Silica's is 9.9 eV against a measured 8.9 (Afanas'ev and Stesmans, 2000), and MgO's barriers on GaN are 2.3 eV for holes and 0.1 for electrons, against a measured 1.2 and 2.8 (Supardan and colleagues, 2019)."], "caution": "Some of these results are doubtful; see the notes after them.", "against_photoemission": "This very pair wasn't compared. In the check's SiO₂ on GaN, the barrier for holes is within 0.1 eV of the median of 2 series of measurements (whose values span 1.2 eV). This design may miss by another amount.", "quench_ps": 13.8, "barriers_ev": {"electrons": 3.391, "holes": 1.901}, "r2scan_gap_at_one_k_point_ev": 1.839, "largest_force_left_ev_angstrom": 0.505, "structure_from_learned_potential": {"lattice_angstrom": [[9.567, 5.524, 0.0], [-9.567, 5.524, 0.0], [0.0, 0.0, 48.562]], "sites_fractional": [["Ga", 0.996, 0.4985, 0.5763], ["Ga", 0.1718, 0.8442, 0.5841], ["Ga", 0.0012, 0.007, 0.5755], ["Ga", 0.1715, 0.3401, 0.5763], ["Ga", 0.3359, 0.6703, 0.574], ["Ga", 0.3288, 0.1695, 0.5786], ["Ga", 0.5018, 0.5019, 0.5803], ["Ga", 0.6685, 0.8345, 0.5752], ["Ga", 0.5016, 0.9956, 0.5807], ["Ga", 0.6722, 0.3403, 0.5801], ["Ga", 0.8371, 0.6676, 0.5783], ["Ga", 0.8385, 0.1687, 0.5726], ["N", 0.1648, 0.6722, 0.5667], ["N", 0.3383, 0.0049, 0.567], ["N", 0.1707, 0.173, 0.5625], ["N", 0.3381, 0.5024, 0.5636], ["N", 0.5021, 0.8376, 0.5623], ["N", 0.5018, 0.3336, 0.5666], ["N", 0.6684, 0.6648, 0.5651], ["N", 0.8325, 0.0011, 0.5623], ["N", 0.668, 0.169, 0.5675], ["N", 0.8305, 0.5001, 0.5628], ["N", 0.0052, 0.839, 0.5664], ["N", 0.0042, 0.335, 0.5632], ["Ga", 0.1659, 0.6687, 0.5252], ["Ga", 0.3335, 0.0001, 0.5259], ["Ga", 0.1679, 0.1677, 0.5235], ["Ga", 0.3348, 0.4998, 0.5239], ["Ga", 0.5007, 0.8348, 0.5234], ["Ga", 0.5001, 0.3335, 0.5255], ["Ga", 0.6666, 0.6651, 0.5248], ["Ga", 0.8332, 0.9992, 0.5228], ["Ga", 0.6647, 0.1668, 0.5249], ["Ga", 0.8319, 0.4996, 0.5239], ["Ga", 0.0015, 0.8335, 0.5254], ["Ga", 0.0017, 0.3344, 0.5232], ["N", 0.0, 0.5, 0.5111], ["N", 0.1667, 0.8333, 0.5111], ["N", 0.0, 0.0, 0.5111], ["N", 0.1667, 0.3333, 0.5111], ["N", 0.3333, 0.6667, 0.5111], ["N", 0.3333, 0.1667, 0.5111], ["N", 0.5, 0.5, 0.5111], ["N", 0.6667, 0.8333, 0.5111], ["N", 0.5, 0.0, 0.5111], ["N", 0.6667, 0.3333, 0.5111], ["N", 0.8333, 0.6667, 0.5111], ["N", 0.8333, 0.1667, 0.5111], ["Ga", 0.0, 0.5, 0.4708], ["Ga", 0.1667, 0.8333, 0.4708], ["Ga", 0.0, 0.0, 0.4708], ["Ga", 0.1667, 0.3333, 0.4708], ["Ga", 0.3333, 0.6667, 0.4708], ["Ga", 0.3333, 0.1667, 0.4708], ["Ga", 0.5, 0.5, 0.4708], ["Ga", 0.6667, 0.8333, 0.4708], ["Ga", 0.5, 0.0, 0.4708], ["Ga", 0.6667, 0.3333, 0.4708], ["Ga", 0.8333, 0.6667, 0.4708], ["Ga", 0.8333, 0.1667, 0.4708], ["N", 0.1667, 0.6667, 0.4576], ["N", 0.3333, 1.0, 0.4576], ["N", 0.1667, 0.1667, 0.4576], ["N", 0.3333, 0.5, 0.4576], ["N", 0.5, 0.8333, 0.4576], ["N", 0.5, 0.3333, 0.4576], ["N", 0.6667, 0.6667, 0.4576], ["N", 0.8333, 1.0, 0.4576], ["N", 0.6667, 0.1667, 0.4576], ["N", 0.8333, 0.5, 0.4576], ["N", 0.0, 0.8333, 0.4576], ["N", 1.0, 0.3333, 0.4576], ["Ga", 0.1667, 0.6667, 0.4173], ["Ga", 0.3333, 1.0, 0.4173], ["Ga", 0.1667, 0.1667, 0.4173], ["Ga", 0.3333, 0.5, 0.4173], ["Ga", 0.5, 0.8333, 0.4173], ["Ga", 0.5, 0.3333, 0.4173], ["Ga", 0.6667, 0.6667, 0.4173], ["Ga", 0.8333, 1.0, 0.4173], ["Ga", 0.6667, 0.1667, 0.4173], ["Ga", 0.8333, 0.5, 0.4173], ["Ga", 0.0, 0.8333, 0.4173], ["Ga", 1.0, 0.3333, 0.4173], ["N", 0.0, 0.5, 0.4041], ["N", 0.1667, 0.8333, 0.4041], ["N", 0.0, 0.0, 0.4041], ["N", 0.1667, 0.3333, 0.4041], ["N", 0.3333, 0.6667, 0.4041], ["N", 0.3333, 0.1667, 0.4041], ["N", 0.5, 0.5, 0.4041], ["N", 0.6667, 0.8333, 0.4041], ["N", 0.5, 0.0, 0.4041], ["N", 0.6667, 0.3333, 0.4041], ["N", 0.8333, 0.6667, 0.4041], ["N", 0.8333, 0.1667, 0.4041], ["Ga", 0.0, 0.5, 0.3638], ["Ga", 0.1667, 0.8333, 0.3638], ["Ga", 0.0, 0.0, 0.3638], ["Ga", 0.1667, 0.3333, 0.3638], ["Ga", 0.3333, 0.6667, 0.3638], ["Ga", 0.3333, 0.1667, 0.3638], ["Ga", 0.5, 0.5, 0.3638], ["Ga", 0.6667, 0.8333, 0.3638], ["Ga", 0.5, 0.0, 0.3638], ["Ga", 0.6667, 0.3333, 0.3638], ["Ga", 0.8333, 0.6667, 0.3638], ["Ga", 0.8333, 0.1667, 0.3638], ["N", 0.1667, 0.6667, 0.3507], ["N", 0.3333, 1.0, 0.3507], ["N", 0.1667, 0.1667, 0.3507], ["N", 0.3333, 0.5, 0.3507], ["N", 0.5, 0.8333, 0.3507], ["N", 0.5, 0.3333, 0.3507], ["N", 0.6667, 0.6667, 0.3507], ["N", 0.8333, 1.0, 0.3507], ["N", 0.6667, 0.1667, 0.3507], ["N", 0.8333, 0.5, 0.3507], ["N", 0.0, 0.8333, 0.3507], ["N", 1.0, 0.3333, 0.3507], ["H", 0.3333, 1.0, 0.3297], ["H", 0.1667, 0.1667, 0.3297], ["H", 0.3333, 0.5, 0.3297], ["H", 0.5, 0.8333, 0.3297], ["H", 0.6667, 0.6667, 0.3297], ["H", 0.6667, 0.1667, 0.3297], ["H", 0.8333, 0.5, 0.3297], ["H", 0.0, 0.8333, 0.3297], ["H", 1.0, 0.3333, 0.3297], ["Ga", 0.9935, 0.5003, 0.0036], ["Ga", 0.1673, 0.8269, 0.002], ["Ga", 0.9962, 0.0006, 0.0002], ["Ga", 0.1644, 0.3401, 0.9989], ["Ga", 0.3277, 0.6725, 0.0049], ["Ga", 0.3254, 0.1634, 0.0018], ["Ga", 0.5019, 0.5052, 0.9988], ["Ga", 0.6643, 0.8349, 0.9988], ["Ga", 0.4969, 0.0074, 0.9999], ["Ga", 0.6662, 0.3379, 0.9996], ["Ga", 0.8313, 0.6684, 0.0016], ["Ga", 0.8346, 0.1739, 0.9993], ["N", 0.1613, 0.6622, 0.017], ["N", 0.3295, 0.0014, 0.0138], ["N", 0.1646, 0.172, 0.0123], ["N", 0.3352, 0.5057, 0.0122], ["N", 0.4971, 0.84, 0.0125], ["N", 0.4941, 0.331, 0.012], ["N", 0.6636, 0.6712, 0.014], ["N", 0.83, 0.0035, 0.0123], ["N", 0.6655, 0.1703, 0.0128], ["N", 0.8265, 0.4998, 0.015], ["N", 0.0024, 0.8349, 0.0128], ["N", 0.9989, 0.3341, 0.0144], ["Ga", 0.1657, 0.666, 0.0558], ["Ga", 0.3334, 0.0003, 0.054], ["Ga", 0.1662, 0.1676, 0.0533], ["Ga", 0.3339, 0.4996, 0.0533], ["Ga", 0.5012, 0.8353, 0.0535], ["Ga", 0.5001, 0.3334, 0.0531], ["Ga", 0.666, 0.6673, 0.0535], ["Ga", 0.8325, 0.0007, 0.0529], ["Ga", 0.6674, 0.1678, 0.0531], ["Ga", 0.8319, 0.4997, 0.0543], ["Ga", 0.0001, 0.8333, 0.0534], ["Ga", 0.9998, 0.3328, 0.0538], ["N", 0.0, 0.5, 0.0667], ["N", 0.1667, 0.8333, 0.0667], ["N", 0.0, 0.0, 0.0667], ["N", 0.1667, 0.3333, 0.0667], ["N", 0.3333, 0.6667, 0.0667], ["N", 0.3333, 0.1667, 0.0667], ["N", 0.5, 0.5, 0.0667], ["N", 0.6667, 0.8333, 0.0667], ["N", 0.5, 0.0, 0.0667], ["N", 0.6667, 0.3333, 0.0667], ["N", 0.8333, 0.6667, 0.0667], ["N", 0.8333, 0.1667, 0.0667], ["Ga", 0.0, 0.5, 0.107], ["Ga", 0.1667, 0.8333, 0.107], ["Ga", 0.0, 0.0, 0.107], ["Ga", 0.1667, 0.3333, 0.107], ["Ga", 0.3333, 0.6667, 0.107], ["Ga", 0.3333, 0.1667, 0.107], ["Ga", 0.5, 0.5, 0.107], ["Ga", 0.6667, 0.8333, 0.107], ["Ga", 0.5, 0.0, 0.107], ["Ga", 0.6667, 0.3333, 0.107], ["Ga", 0.8333, 0.6667, 0.107], ["Ga", 0.8333, 0.1667, 0.107], ["N", 0.1667, 0.6667, 0.1201], ["N", 0.3333, 1.0, 0.1201], ["N", 0.1667, 0.1667, 0.1201], ["N", 0.3333, 0.5, 0.1201], ["N", 0.5, 0.8333, 0.1201], ["N", 0.5, 0.3333, 0.1201], ["N", 0.6667, 0.6667, 0.1201], ["N", 0.8333, 1.0, 0.1201], ["N", 0.6667, 0.1667, 0.1201], ["N", 0.8333, 0.5, 0.1201], ["N", 0.0, 0.8333, 0.1201], ["N", 1.0, 0.3333, 0.1201], ["Ga", 0.1667, 0.6667, 0.1604], ["Ga", 0.3333, 1.0, 0.1604], ["Ga", 0.1667, 0.1667, 0.1604], ["Ga", 0.3333, 0.5, 0.1604], ["Ga", 0.5, 0.8333, 0.1604], ["Ga", 0.5, 0.3333, 0.1604], ["Ga", 0.6667, 0.6667, 0.1604], ["Ga", 0.8333, 1.0, 0.1604], ["Ga", 0.6667, 0.1667, 0.1604], ["Ga", 0.8333, 0.5, 0.1604], ["Ga", 0.0, 0.8333, 0.1604], ["Ga", 1.0, 0.3333, 0.1604], ["N", 0.0, 0.5, 0.1736], ["N", 0.1667, 0.8333, 0.1736], ["N", 0.0, 0.0, 0.1736], ["N", 0.1667, 0.3333, 0.1736], ["N", 0.3333, 0.6667, 0.1736], ["N", 0.3333, 0.1667, 0.1736], ["N", 0.5, 0.5, 0.1736], ["N", 0.6667, 0.8333, 0.1736], ["N", 0.5, 0.0, 0.1736], ["N", 0.6667, 0.3333, 0.1736], ["N", 0.8333, 0.6667, 0.1736], ["N", 0.8333, 0.1667, 0.1736], ["Ga", 0.0, 0.5, 0.2139], ["Ga", 0.1667, 0.8333, 0.2139], ["Ga", 0.0, 0.0, 0.2139], ["Ga", 0.1667, 0.3333, 0.2139], ["Ga", 0.3333, 0.6667, 0.2139], ["Ga", 0.3333, 0.1667, 0.2139], ["Ga", 0.5, 0.5, 0.2139], ["Ga", 0.6667, 0.8333, 0.2139], ["Ga", 0.5, 0.0, 0.2139], ["Ga", 0.6667, 0.3333, 0.2139], ["Ga", 0.8333, 0.6667, 0.2139], ["Ga", 0.8333, 0.1667, 0.2139], ["N", 0.1667, 0.6667, 0.2271], ["N", 0.3333, 1.0, 0.2271], ["N", 0.1667, 0.1667, 0.2271], ["N", 0.3333, 0.5, 0.2271], ["N", 0.5, 0.8333, 0.2271], ["N", 0.5, 0.3333, 0.2271], ["N", 0.6667, 0.6667, 0.2271], ["N", 0.8333, 1.0, 0.2271], ["N", 0.6667, 0.1667, 0.2271], ["N", 0.8333, 0.5, 0.2271], ["N", 0.0, 0.8333, 0.2271], ["N", 1.0, 0.3333, 0.2271], ["H", 0.3333, 1.0, 0.2481], ["H", 0.1667, 0.1667, 0.2481], ["H", 0.3333, 0.5, 0.2481], ["H", 0.5, 0.8333, 0.2481], ["H", 0.6667, 0.6667, 0.2481], ["H", 0.6667, 0.1667, 0.2481], ["H", 0.8333, 0.5, 0.2481], ["H", 0.0, 0.8333, 0.2481], ["H", 1.0, 0.3333, 0.2481], ["Si", 0.0267, 0.6726, 0.7969], ["O", 0.3257, 0.518, 0.8001], ["O", 0.1904, 0.9705, 0.6742], ["Si", 0.0932, 0.9901, 0.941], ["O", 0.1273, 0.6486, 0.7004], ["O", 0.9175, 0.5266, 0.6566], ["O", 0.0923, 0.9093, 0.7247], ["O", 0.0959, 0.1566, 0.6562], ["O", 0.3894, 0.2303, 0.8709], ["Si", 0.3291, 0.0857, 0.7924], ["O", 0.426, 0.703, 0.9147], ["O", 0.0515, 0.7636, 0.825], ["Si", 0.4924, 0.5684, 0.7963], ["Si", 0.2155, 0.5419, 0.7798], ["Si", 0.8058, 0.9719, 0.7621], ["Si", 0.2641, 0.1371, 0.8487], ["O", 0.9037, 0.3751, 0.861], ["O", 0.8639, 0.6403, 0.6141], ["O", 0.0331, 0.764, 0.7706], ["Hf", 0.7722, 0.6713, 0.8872], ["Si", 0.595, 0.4686, 0.7089], ["O", 0.1137, 0.4271, 0.8976], ["Si", 0.4747, 0.2013, 0.7376], ["O", 0.7, 0.543, 0.9184], ["O", 0.5603, 0.699, 0.8235], ["O", 0.9854, 0.8203, 0.8747], ["O", 0.4022, 0.7416, 0.7036], ["O", 0.9245, 0.9286, 0.7576], ["O", 0.4817, 0.4772, 0.6186], ["O", 0.9972, 0.0071, 0.9632], ["O", 0.355, 0.0703, 0.7212], ["O", 0.5806, 0.4113, 0.6772], ["O", 0.8121, 0.3181, 0.69], ["Hf", 0.6201, 0.8474, 0.9235], ["O", 0.4816, 0.1785, 0.919], ["O", 0.6685, 0.8415, 0.6121], ["O", 0.8654, 0.5493, 0.7988], ["O", 0.1505, 0.6396, 0.9236], ["O", 0.3293, 0.3695, 0.6657], ["Si", 0.5238, 0.817, 0.6251], ["O", 0.6665, 0.3151, 0.8339], ["O", 0.0663, 0.8286, 0.94], ["O", 0.1909, 0.0305, 0.7738], ["O", 0.6774, 0.3703, 0.9602], ["O", 0.1592, 0.3749, 0.9625], ["O", 0.763, 0.9236, 0.7942], ["O", 0.8811, 0.1407, 0.7595], ["Si", 0.7656, 0.3925, 0.8597], ["O", 0.6635, 0.3103, 0.8864], ["Si", 0.4813, 0.6474, 0.8548], ["Hf", 0.4163, 0.9209, 0.8419], ["O", 0.4634, 0.1932, 0.7723], ["Hf", 0.9547, 0.01, 0.8785], ["O", 0.4207, 0.118, 0.6483], ["O", 0.6454, 0.0351, 0.9202], ["O", 0.1954, 0.1692, 0.7053], ["O", 0.6744, 0.3735, 0.6203], ["O", 0.4911, 0.0577, 0.8711], ["Si", 0.1394, 0.1915, 0.6246], ["O", 0.0013, 0.5335, 0.9672], ["O", 0.905, 0.3807, 0.7375], ["O", 0.2865, 0.1941, 0.6157], ["Si", 0.2762, 0.7142, 0.684], ["Si", 0.2867, 0.9573, 0.6496], ["O", 0.7883, 0.8524, 0.9048], ["O", 0.1498, 0.631, 0.7958], ["Si", 0.2077, 0.028, 0.7051], ["O", 0.5264, 0.4943, 0.9619], ["O", 0.5068, 0.9509, 0.6172], ["O", 0.2643, 0.0788, 0.9556], ["Si", 0.8489, 0.4984, 0.627], ["Si", 0.1042, 0.8153, 0.8556], ["Hf", 0.0472, 0.4314, 0.9418], ["Si", 0.693, 0.8888, 0.8235], ["O", 0.3228, 0.1805, 0.8176], ["O", 0.5503, 0.4643, 0.8029], ["O", 0.8421, 0.2312, 0.9628], ["O", 0.573, 0.5998, 0.7123], ["O", 0.1797, 0.3543, 0.6156], ["O", 0.2484, 0.7988, 0.9705], ["O", 0.3621, 0.9722, 0.806], ["Si", 0.9117, 0.298, 0.7651], ["O", 0.8049, 0.6505, 0.9652], ["O", 0.0872, 0.0479, 0.9115], ["O", 0.7414, 0.4804, 0.7204], ["O", 0.8132, 0.5534, 0.8624], ["O", 0.3091, 0.6214, 0.7537], ["O", 0.6727, 0.896, 0.7421], ["Si", 0.6757, 0.5185, 0.951], ["O", 0.3267, 0.5235, 0.8615], ["O", 0.7973, 0.9092, 0.8484], ["O", 0.3248, 0.8472, 0.6637], ["O", 0.0949, 0.3382, 0.6913], ["Hf", 0.683, 0.3842, 0.7966], ["O", 0.2367, 0.9766, 0.8532], ["Si", 0.3862, 0.0552, 0.9409], ["O", 0.477, 0.3431, 0.7287], ["Hf", 0.5041, 0.709, 0.7339], ["O", 0.5933, 0.6317, 0.8727], ["O", 0.9154, 0.1624, 0.8846], ["O", 0.5589, 0.6518, 0.7693], ["Hf", 0.7, 0.2163, 0.9358], ["O", 0.6378, 0.833, 0.9622], ["O", 0.3795, 0.6774, 0.6104], ["Hf", 0.0143, 0.4638, 0.6831], ["Si", 0.7661, 0.3449, 0.7191], ["O", 0.2044, 0.8953, 0.6206], ["O", 0.6245, 0.2143, 0.7318], ["O", 0.2015, 0.7479, 0.8656], ["Hf", 0.4866, 0.3186, 0.6434], ["O", 0.5963, 0.9582, 0.8265], ["O", 0.0016, 0.0804, 0.6087], ["O", 0.9251, 0.4277, 0.6098], ["O", 0.452, 0.776, 0.8628], ["Hf", 0.3576, 0.5376, 0.6419], ["Si", 0.499, 0.1926, 0.8846], ["Si", 0.9556, 0.3207, 0.8866], ["O", 0.7852, 0.2879, 0.7837], ["Hf", 0.2719, 0.6324, 0.8881], ["O", 0.0733, 0.3901, 0.7757], ["Si", 0.0571, 0.907, 0.7569], ["Si", 0.1839, 0.7809, 0.9397], ["O", 0.119, 0.1279, 0.8545], ["Si", 0.1767, 0.2615, 0.6817], ["O", 0.5056, 0.078, 0.9634], ["O", 0.316, 0.9121, 0.9234], ["O", 0.22, 0.5744, 0.6622], ["O", 0.877, 0.3386, 0.9145], ["O", 0.5034, 0.7293, 0.6532]]}, "structure_after_r2scan": {"lattice_angstrom": [[9.567, 5.524, 0.0], [-9.567, 5.524, 0.0], [0.0, 0.0, 48.562]], "sites_fractional": [["Ga", 0.9968, 0.4957, 0.5761], ["Ga", 0.1735, 0.8407, 0.5837], ["Ga", 0.0019, 0.0059, 0.5756], ["Ga", 0.1731, 0.3384, 0.5765], ["Ga", 0.3379, 0.6676, 0.5745], ["Ga", 0.3295, 0.1668, 0.5783], ["Ga", 0.5033, 0.499, 0.5802], ["Ga", 0.6702, 0.8327, 0.5751], ["Ga", 0.503, 0.9927, 0.5806], ["Ga", 0.6721, 0.337, 0.5794], ["Ga", 0.8387, 0.6649, 0.5787], ["Ga", 0.841, 0.168, 0.5737], ["N", 0.1666, 0.6695, 0.5667], ["N", 0.3394, 0.0025, 0.5669], ["N", 0.1718, 0.1714, 0.5625], ["N", 0.3398, 0.5003, 0.5637], ["N", 0.503, 0.8349, 0.5623], ["N", 0.5022, 0.3312, 0.5662], ["N", 0.6701, 0.6627, 0.5653], ["N", 0.8338, 0.0002, 0.5623], ["N", 0.6695, 0.1664, 0.5672], ["N", 0.8317, 0.4979, 0.5627], ["N", 0.0062, 0.8374, 0.5667], ["N", 0.0062, 0.3332, 0.5632], ["Ga", 0.1664, 0.6684, 0.5253], ["Ga", 0.3339, 0.0, 0.5259], ["Ga", 0.168, 0.1677, 0.5235], ["Ga", 0.3349, 0.4996, 0.5241], ["Ga", 0.5007, 0.8345, 0.5235], ["Ga", 0.5001, 0.3332, 0.5254], ["Ga", 0.6668, 0.6647, 0.5249], ["Ga", 0.8333, 0.9995, 0.5229], ["Ga", 0.6653, 0.1665, 0.5251], ["Ga", 0.8321, 0.4996, 0.5238], ["Ga", 0.0014, 0.8332, 0.5256], ["Ga", 0.0017, 0.3339, 0.5233], ["N", 0.0, 0.5, 0.5111], ["N", 0.1667, 0.8333, 0.5111], ["N", 0.0, 0.0, 0.5111], ["N", 0.1667, 0.3333, 0.5111], ["N", 0.3333, 0.6667, 0.5111], ["N", 0.3333, 0.1667, 0.5111], ["N", 0.5, 0.5, 0.5111], ["N", 0.6667, 0.8333, 0.5111], ["N", 0.5, 0.0, 0.5111], ["N", 0.6667, 0.3333, 0.5111], ["N", 0.8333, 0.6667, 0.5111], ["N", 0.8333, 0.1667, 0.5111], ["Ga", 0.0, 0.5, 0.4708], ["Ga", 0.1667, 0.8333, 0.4708], ["Ga", 0.0, 0.0, 0.4708], ["Ga", 0.1667, 0.3333, 0.4708], ["Ga", 0.3333, 0.6667, 0.4708], ["Ga", 0.3333, 0.1667, 0.4708], ["Ga", 0.5, 0.5, 0.4708], ["Ga", 0.6667, 0.8333, 0.4708], ["Ga", 0.5, 0.0, 0.4708], ["Ga", 0.6667, 0.3333, 0.4708], ["Ga", 0.8333, 0.6667, 0.4708], ["Ga", 0.8333, 0.1667, 0.4708], ["N", 0.1667, 0.6667, 0.4576], ["N", 0.3333, 1.0, 0.4576], ["N", 0.1667, 0.1667, 0.4576], ["N", 0.3333, 0.5, 0.4576], ["N", 0.5, 0.8333, 0.4576], ["N", 0.5, 0.3333, 0.4576], ["N", 0.6667, 0.6667, 0.4576], ["N", 0.8333, 1.0, 0.4576], ["N", 0.6667, 0.1667, 0.4576], ["N", 0.8333, 0.5, 0.4576], ["N", 0.0, 0.8333, 0.4576], ["N", 1.0, 0.3333, 0.4576], ["Ga", 0.1667, 0.6667, 0.4173], ["Ga", 0.3333, 1.0, 0.4173], ["Ga", 0.1667, 0.1667, 0.4173], ["Ga", 0.3333, 0.5, 0.4173], ["Ga", 0.5, 0.8333, 0.4173], ["Ga", 0.5, 0.3333, 0.4173], ["Ga", 0.6667, 0.6667, 0.4173], ["Ga", 0.8333, 1.0, 0.4173], ["Ga", 0.6667, 0.1667, 0.4173], ["Ga", 0.8333, 0.5, 0.4173], ["Ga", 0.0, 0.8333, 0.4173], ["Ga", 1.0, 0.3333, 0.4173], ["N", 0.0, 0.5, 0.4041], ["N", 0.1667, 0.8333, 0.4041], ["N", 0.0, 0.0, 0.4041], ["N", 0.1667, 0.3333, 0.4041], ["N", 0.3333, 0.6667, 0.4041], ["N", 0.3333, 0.1667, 0.4041], ["N", 0.5, 0.5, 0.4041], ["N", 0.6667, 0.8333, 0.4041], ["N", 0.5, 0.0, 0.4041], ["N", 0.6667, 0.3333, 0.4041], ["N", 0.8333, 0.6667, 0.4041], ["N", 0.8333, 0.1667, 0.4041], ["Ga", 0.0, 0.5, 0.3638], ["Ga", 0.1667, 0.8333, 0.3638], ["Ga", 0.0, 0.0, 0.3638], ["Ga", 0.1667, 0.3333, 0.3638], ["Ga", 0.3333, 0.6667, 0.3638], ["Ga", 0.3333, 0.1667, 0.3638], ["Ga", 0.5, 0.5, 0.3638], ["Ga", 0.6667, 0.8333, 0.3638], ["Ga", 0.5, 0.0, 0.3638], ["Ga", 0.6667, 0.3333, 0.3638], ["Ga", 0.8333, 0.6667, 0.3638], ["Ga", 0.8333, 0.1667, 0.3638], ["N", 0.1667, 0.6667, 0.3507], ["N", 0.3333, 1.0, 0.3507], ["N", 0.1667, 0.1667, 0.3507], ["N", 0.3333, 0.5, 0.3507], ["N", 0.5, 0.8333, 0.3507], ["N", 0.5, 0.3333, 0.3507], ["N", 0.6667, 0.6667, 0.3507], ["N", 0.8333, 1.0, 0.3507], ["N", 0.6667, 0.1667, 0.3507], ["N", 0.8333, 0.5, 0.3507], ["N", 0.0, 0.8333, 0.3507], ["N", 1.0, 0.3333, 0.3507], ["H", 0.3333, 1.0, 0.3297], ["H", 0.1667, 0.1667, 0.3297], ["H", 0.3333, 0.5, 0.3297], ["H", 0.5, 0.8333, 0.3297], ["H", 0.6667, 0.6667, 0.3297], ["H", 0.6667, 0.1667, 0.3297], ["H", 0.8333, 0.5, 0.3297], ["H", 0.0, 0.8333, 0.3297], ["H", 1.0, 0.3333, 0.3297], ["Ga", 0.0, 0.5051, 0.0021], ["Ga", 0.1552, 0.826, 0.0012], ["Ga", 0.9945, 0.9985, 0.001], ["Ga", 0.1664, 0.3371, 0.9991], ["Ga", 0.3293, 0.6725, 0.0011], ["Ga", 0.3272, 0.1613, 0.0015], ["Ga", 0.501, 0.5021, 0.9981], ["Ga", 0.6635, 0.8319, 0.9993], ["Ga", 0.4974, 0.9989, 0.0002], ["Ga", 0.6654, 0.332, 0.9996], ["Ga", 0.8279, 0.6644, 0.0004], ["Ga", 0.8354, 0.1752, 0.9992], ["N", 0.1629, 0.6689, 0.0158], ["N", 0.3263, 0.9947, 0.0125], ["N", 0.1653, 0.1684, 0.0125], ["N", 0.3352, 0.5046, 0.0116], ["N", 0.5, 0.8364, 0.0135], ["N", 0.4949, 0.3287, 0.0122], ["N", 0.6631, 0.6667, 0.0137], ["N", 0.8302, 0.0041, 0.0121], ["N", 0.6643, 0.1665, 0.0129], ["N", 0.8292, 0.4971, 0.0139], ["N", 0.9935, 0.8312, 0.0142], ["N", 0.0013, 0.3369, 0.0138], ["Ga", 0.1663, 0.667, 0.0547], ["Ga", 0.3326, 0.9987, 0.0536], ["Ga", 0.1664, 0.1674, 0.0534], ["Ga", 0.3342, 0.5009, 0.0526], ["Ga", 0.5006, 0.834, 0.0534], ["Ga", 0.5001, 0.3335, 0.053], ["Ga", 0.6662, 0.6668, 0.0533], ["Ga", 0.8321, 0.0006, 0.0528], ["Ga", 0.667, 0.1671, 0.0531], ["Ga", 0.8329, 0.4997, 0.0536], ["Ga", 0.9987, 0.8323, 0.0538], ["Ga", 0.0001, 0.3335, 0.0535], ["N", 0.0, 0.5, 0.0667], ["N", 0.1667, 0.8333, 0.0667], ["N", 0.0, 0.0, 0.0667], ["N", 0.1667, 0.3333, 0.0667], ["N", 0.3333, 0.6667, 0.0667], ["N", 0.3333, 0.1667, 0.0667], ["N", 0.5, 0.5, 0.0667], ["N", 0.6667, 0.8333, 0.0667], ["N", 0.5, 0.0, 0.0667], ["N", 0.6667, 0.3333, 0.0667], ["N", 0.8333, 0.6667, 0.0667], ["N", 0.8333, 0.1667, 0.0667], ["Ga", 0.0, 0.5, 0.107], ["Ga", 0.1667, 0.8333, 0.107], ["Ga", 0.0, 0.0, 0.107], ["Ga", 0.1667, 0.3333, 0.107], ["Ga", 0.3333, 0.6667, 0.107], ["Ga", 0.3333, 0.1667, 0.107], ["Ga", 0.5, 0.5, 0.107], ["Ga", 0.6667, 0.8333, 0.107], ["Ga", 0.5, 0.0, 0.107], ["Ga", 0.6667, 0.3333, 0.107], ["Ga", 0.8333, 0.6667, 0.107], ["Ga", 0.8333, 0.1667, 0.107], ["N", 0.1667, 0.6667, 0.1201], ["N", 0.3333, 1.0, 0.1201], ["N", 0.1667, 0.1667, 0.1201], ["N", 0.3333, 0.5, 0.1201], ["N", 0.5, 0.8333, 0.1201], ["N", 0.5, 0.3333, 0.1201], ["N", 0.6667, 0.6667, 0.1201], ["N", 0.8333, 1.0, 0.1201], ["N", 0.6667, 0.1667, 0.1201], ["N", 0.8333, 0.5, 0.1201], ["N", 0.0, 0.8333, 0.1201], ["N", 1.0, 0.3333, 0.1201], ["Ga", 0.1667, 0.6667, 0.1604], ["Ga", 0.3333, 1.0, 0.1604], ["Ga", 0.1667, 0.1667, 0.1604], ["Ga", 0.3333, 0.5, 0.1604], ["Ga", 0.5, 0.8333, 0.1604], ["Ga", 0.5, 0.3333, 0.1604], ["Ga", 0.6667, 0.6667, 0.1604], ["Ga", 0.8333, 1.0, 0.1604], ["Ga", 0.6667, 0.1667, 0.1604], ["Ga", 0.8333, 0.5, 0.1604], ["Ga", 0.0, 0.8333, 0.1604], ["Ga", 1.0, 0.3333, 0.1604], ["N", 0.0, 0.5, 0.1736], ["N", 0.1667, 0.8333, 0.1736], ["N", 0.0, 0.0, 0.1736], ["N", 0.1667, 0.3333, 0.1736], ["N", 0.3333, 0.6667, 0.1736], ["N", 0.3333, 0.1667, 0.1736], ["N", 0.5, 0.5, 0.1736], ["N", 0.6667, 0.8333, 0.1736], ["N", 0.5, 0.0, 0.1736], ["N", 0.6667, 0.3333, 0.1736], ["N", 0.8333, 0.6667, 0.1736], ["N", 0.8333, 0.1667, 0.1736], ["Ga", 0.0, 0.5, 0.2139], ["Ga", 0.1667, 0.8333, 0.2139], ["Ga", 0.0, 0.0, 0.2139], ["Ga", 0.1667, 0.3333, 0.2139], ["Ga", 0.3333, 0.6667, 0.2139], ["Ga", 0.3333, 0.1667, 0.2139], ["Ga", 0.5, 0.5, 0.2139], ["Ga", 0.6667, 0.8333, 0.2139], ["Ga", 0.5, 0.0, 0.2139], ["Ga", 0.6667, 0.3333, 0.2139], ["Ga", 0.8333, 0.6667, 0.2139], ["Ga", 0.8333, 0.1667, 0.2139], ["N", 0.1667, 0.6667, 0.2271], ["N", 0.3333, 1.0, 0.2271], ["N", 0.1667, 0.1667, 0.2271], ["N", 0.3333, 0.5, 0.2271], ["N", 0.5, 0.8333, 0.2271], ["N", 0.5, 0.3333, 0.2271], ["N", 0.6667, 0.6667, 0.2271], ["N", 0.8333, 1.0, 0.2271], ["N", 0.6667, 0.1667, 0.2271], ["N", 0.8333, 0.5, 0.2271], ["N", 0.0, 0.8333, 0.2271], ["N", 1.0, 0.3333, 0.2271], ["H", 0.3333, 1.0, 0.2481], ["H", 0.1667, 0.1667, 0.2481], ["H", 0.3333, 0.5, 0.2481], ["H", 0.5, 0.8333, 0.2481], ["H", 0.6667, 0.6667, 0.2481], ["H", 0.6667, 0.1667, 0.2481], ["H", 0.8333, 0.5, 0.2481], ["H", 0.0, 0.8333, 0.2481], ["H", 1.0, 0.3333, 0.2481], ["Si", 0.0237, 0.6281, 0.7939], ["O", 0.3253, 0.4762, 0.7995], ["O", 0.192, 0.9604, 0.6731], ["Si", 0.1002, 0.9498, 0.946], ["O", 0.1297, 0.6377, 0.6998], ["O", 0.9076, 0.5052, 0.6568], ["O", 0.0926, 0.8891, 0.7232], ["O", 0.0997, 0.1539, 0.6562], ["O", 0.3867, 0.1815, 0.8696], ["Si", 0.3265, 0.0448, 0.7915], ["O", 0.429, 0.6743, 0.9136], ["O", 0.047, 0.7166, 0.8224], ["Si", 0.4919, 0.5258, 0.7951], ["Si", 0.2106, 0.492, 0.779], ["Si", 0.8012, 0.929, 0.7623], ["Si", 0.2582, 0.0883, 0.848], ["O", 0.8938, 0.3052, 0.8605], ["O", 0.8657, 0.6306, 0.6141], ["O", 0.0324, 0.722, 0.7676], ["Hf", 0.7631, 0.6217, 0.8852], ["Si", 0.5985, 0.4414, 0.7094], ["O", 0.1118, 0.3864, 0.8985], ["Si", 0.4761, 0.1741, 0.7374], ["O", 0.6928, 0.5036, 0.9179], ["O", 0.557, 0.6563, 0.8223], ["O", 0.9759, 0.7701, 0.8717], ["O", 0.4021, 0.7195, 0.704], ["O", 0.9193, 0.8845, 0.7577], ["O", 0.4871, 0.4713, 0.6184], ["O", 0.0011, 0.9825, 0.9642], ["O", 0.356, 0.0487, 0.7198], ["O", 0.5837, 0.3829, 0.6778], ["O", 0.8327, 0.3039, 0.6935], ["Hf", 0.6201, 0.8174, 0.9239], ["O", 0.4698, 0.1306, 0.9177], ["O", 0.6744, 0.842, 0.6119], ["O", 0.8621, 0.5032, 0.796], ["O", 0.1468, 0.605, 0.9214], ["O", 0.3377, 0.3608, 0.6655], ["Si", 0.5296, 0.8144, 0.6253], ["O", 0.6627, 0.2778, 0.8353], ["O", 0.1053, 0.8058, 0.9611], ["O", 0.1883, 0.9872, 0.773], ["O", 0.6689, 0.3468, 0.9603], ["O", 0.1535, 0.3468, 0.962], ["O", 0.7619, 0.8814, 0.7945], ["O", 0.8749, 0.0975, 0.7594], ["Si", 0.7663, 0.3398, 0.8609], ["O", 0.6585, 0.2549, 0.8874], ["Si", 0.4728, 0.5962, 0.8532], ["Hf", 0.4109, 0.8728, 0.8403], ["O", 0.461, 0.1567, 0.7719], ["Hf", 0.9503, 0.9545, 0.8798], ["O", 0.4227, 0.107, 0.6472], ["O", 0.6507, 0.0089, 0.9209], ["O", 0.2008, 0.1565, 0.7048], ["O", 0.6735, 0.3639, 0.6195], ["O", 0.4828, 0.0041, 0.8707], ["Si", 0.1428, 0.1906, 0.6247], ["O", 0.0383, 0.5468, 0.9649], ["O", 0.8954, 0.3495, 0.7439], ["O", 0.2867, 0.1873, 0.6155], ["Si", 0.281, 0.7039, 0.6841], ["Si", 0.2903, 0.9463, 0.6493], ["O", 0.7742, 0.8001, 0.904], ["O", 0.1472, 0.5873, 0.7933], ["Si", 0.2087, 0.0125, 0.7045], ["O", 0.5274, 0.4835, 0.9615], ["O", 0.5084, 0.9455, 0.617], ["O", 0.2707, 0.065, 0.9557], ["Si", 0.8463, 0.4863, 0.6268], ["Si", 0.0976, 0.7655, 0.8533], ["Hf", 0.0418, 0.3997, 0.9409], ["Si", 0.6906, 0.8447, 0.8237], ["O", 0.3132, 0.1348, 0.8169], ["O", 0.5505, 0.4224, 0.8021], ["O", 0.8448, 0.2317, 0.9625], ["O", 0.5718, 0.5705, 0.7109], ["O", 0.1872, 0.3546, 0.6158], ["O", 0.3089, 0.7369, 0.9678], ["O", 0.3646, 0.9338, 0.8047], ["Si", 0.9046, 0.2512, 0.7682], ["O", 0.8058, 0.6287, 0.9639], ["O", 0.0728, 0.9536, 0.9143], ["O", 0.7453, 0.4563, 0.7214], ["O", 0.8243, 0.5013, 0.866], ["O", 0.2999, 0.5648, 0.752], ["O", 0.6667, 0.8548, 0.7426], ["Si", 0.6718, 0.4956, 0.9506], ["O", 0.3187, 0.4755, 0.8615], ["O", 0.7939, 0.8648, 0.849], ["O", 0.3311, 0.8399, 0.6645], ["O", 0.1108, 0.3378, 0.6917], ["Hf", 0.6803, 0.3365, 0.797], ["O", 0.2308, 0.9273, 0.8514], ["Si", 0.3777, 0.0186, 0.9414], ["O", 0.481, 0.3183, 0.7296], ["Hf", 0.4979, 0.6705, 0.7336], ["O", 0.5862, 0.5726, 0.869], ["O", 0.927, 0.115, 0.8893], ["O", 0.5559, 0.6092, 0.768], ["Hf", 0.6908, 0.1898, 0.9336], ["O", 0.6437, 0.8135, 0.9626], ["O", 0.3873, 0.6726, 0.6106], ["Hf", 0.021, 0.4554, 0.6818], ["Si", 0.7741, 0.3233, 0.7218], ["O", 0.2075, 0.8819, 0.6204], ["O", 0.6267, 0.1886, 0.7318], ["O", 0.1953, 0.6987, 0.8634], ["Hf", 0.487, 0.3066, 0.6434], ["O", 0.5944, 0.915, 0.8266], ["O", 0.0034, 0.0858, 0.6082], ["O", 0.9254, 0.4192, 0.6093], ["O", 0.4457, 0.7266, 0.8611], ["Hf", 0.3676, 0.5341, 0.6423], ["Si", 0.4921, 0.1403, 0.8837], ["Si", 0.9563, 0.2702, 0.8874], ["O", 0.7787, 0.2305, 0.7885], ["Hf", 0.2707, 0.593, 0.8875], ["O", 0.0686, 0.3382, 0.7778], ["Si", 0.0546, 0.868, 0.7555], ["Si", 0.1877, 0.7172, 0.9466], ["O", 0.1149, 0.078, 0.8565], ["Si", 0.1851, 0.2543, 0.6819], ["O", 0.5041, 0.0504, 0.9629], ["O", 0.2906, 0.8669, 0.9278], ["O", 0.2254, 0.569, 0.661], ["O", 0.8745, 0.2983, 0.9134], ["O", 0.5115, 0.7265, 0.6532]]}, "definitions": "The barrier for holes is the channel's valence edge less the insulator's, and that for electrons is the insulator's conduction edge less the channel's. By our own rule, the glass's valence edge passes over one filled level for every 20 anions, which in oxides usually puts it 0.2 to 0.7 eV under the highest, and with nitrogen can put it further. Its conduction edge passes over up to as many empty levels that are spread over fewer than ten atoms.", "notes_on_the_results": {"known_limit": "Against 12 measured cases on GaN and SiC, ten of this method's conduction edges were within about 0.8 eV, as often high as low. MgO's was about 3 eV too low, and that of an oxide of Al and Ti 1.5 eV too high. So a change in the barrier for electrons between insulators was no better than predicting none. "}, "run_times": ["r²SCAN and HSE06 on the channel's crystal (4 atoms): 11 s on 16 vCPUs (Intel Xeon).", "melt, quench and vibrations of the glass with PET-MAD, 6 runs (111 atoms): 2,100 to 2,562 s each on 4 vCPUs (AMD EPYC).", "r²SCAN relaxation of the glass in the DFT code, 6 runs (111 atoms): 136 to 384 s each on 16 vCPUs (AMD EPYC, Intel Xeon).", "levels of the glass in the DFT code, once with HSE06 and twice with dielectric-dependent PBE0, 6 runs (111 atoms): 381 to 595 s each on 16 vCPUs (AMD EPYC, Intel Xeon).", "melt and quench of the insulator on the channel with PET-MAD, 10 runs (297 atoms): 703 to 1,660 s each on 16 vCPUs (AMD EPYC, Intel Xeon).", "r²SCAN relaxation of the stack in the DFT code, 10 runs (387 atoms): 395 to 1,138 s each on 16 vCPUs (AMD EPYC, Intel Xeon)."]}